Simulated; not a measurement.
{"material": "amorphous Hf₅₈La₂₇Al₁₅ oxide", "family": "amorphous high-κ oxides", "design": {"base": "Hf", "second": "Al", "second_percent": 15, "third": "La", "third_percent": 27, "fourth": null, "fourth_percent": 0, "nitrogen": 0}, "nominal_atomic_percent": {"Al": 5.38, "Hf": 20.79, "La": 9.68, "O": 64.16}, "method": "The learned potential PET-MAD-S 1.6 cooled 6 melts of about 101 atoms (starting temperature 4200 to 4500 K) at 93 to 99 K/ps, with its pressure corrected to DFT's, to 45% of their starting temperature, and then to 300 K in a few ps. r²SCAN+rVV10 then relaxed each glass's atoms and volume at 0 K. Springs kept the hot anions from pairing. So fast a quench leaves more disorder than a real glass has, and the composition may really crystallise or unmix. VASP then calculated the cells in r²SCAN+rVV10 at one k-point, without spin. A cell counts as relaxed if no force is over 0.15 eV/Å. A learned potential proposes how the ions follow a strain or a field, and directions in which it slides are pinned. That can leave one cell's modulus a fifth too high. The moduli are Voigt's averages, an upper bound. Neighbours are counted within 1.32 times the cation's usual distance to its three nearest anions, and their means are over the cations. The mean bond length averages each kind of bond's median. The formation energy is from the elements' crystals and molecules, whose runs had their own cutoff and k-meshes, with no correction. The electrons' responses are plain r²SCAN's. The spectrum is of independent electrons on a finer mesh, with the empty bands raised by HSE06's shift. Tauc's line is fitted where α is 30,000 to 200,000 per cm, and no gap is given where it ends well below the cells' lowest transitions. The index is at 633 nm, from ε∞ in a finite field, with that spectrum's dispersion.", "check_against_measurements": {"summary": "Against measurements on dense films and bulk glasses of oxides and oxynitrides, this method's mean error, and its root-mean-square error in a change, were: density 1% low and 5% (45 cases); Young's modulus 18% low and 21% (29 cases); index 1% high and 3% (34 cases); dielectric constant κ 3% low and 37% (76 cases); Tauc gap 13% low and 23% (31 cases, and 1 with no value). Over amorphous materials of all sorts, they were 1% high and 2% for 50 bond lengths, and 1% high and 13% for 53 coordination numbers. No formation energy or thermal conductivity was compared.", "properties": {"density": {"bar": "met", "least_change_taken_as_resolved": "12%"}, "Young's modulus": {"bar": "missed, with an error in a change of 21% (23% among films), against a bar of 11% and 64% for predicting no change", "least_change_taken_as_resolved": "26%"}, "refractive index": {"bar": "missed, with an error in a change of 4.1% among films, against a bar of 3.5% and 19% for predicting no change", "least_change_taken_as_resolved": "7%"}, "dielectric constant κ": {"bar": "missed, with an error in a change of 37% (45% among films), against a bar of 15% and 90% for predicting no change", "least_change_taken_as_resolved": "57%"}, "Tauc gap": {"bar": "missed, with an error in a change of 23%, against a bar of 9% and 39% for predicting no change", "least_change_taken_as_resolved": "26%"}, "mean bond length": {"bar": "missed, with an error in a change of 2.7% among films, against a bar of 2% and 22% for predicting no change", "least_change_taken_as_resolved": "4%"}, "mean coordination number": {"bar": "missed, with an error in a change of 13% (15% among films), against a bar of 10% and 69% for predicting no change", "least_change_taken_as_resolved": "17%"}}}, "density_g_per_cm3": {"mean": 7.754, "standard_error": 0.048, "cells": 6}, "youngs_modulus_gpa": {"mean": 126.892, "standard_error": 4.513, "cells": 5}, "refractive_index": {"mean": 2.02, "standard_error": 0.01, "cells": 4}, "static_dielectric_constant": {"mean": 19.182, "standard_error": 0.539, "cells": 4}, "tauc_gap_ev": {"mean": 5.595, "standard_error": 0.052, "cells": 4}, "mean_coordination": {"mean": 6.284, "standard_error": 0.037, "cells": 6}, "mean_bond_length_angstrom": {"mean": 2.198, "standard_error": 0.003, "cells": 6}, "formation_energy_ev_per_atom": {"mean": -3.688, "standard_error": 0.005, "cells": 6}, "reuss_lower_bound_on_youngs_modulus_gpa": 119.896, "neighbours": {"Al": {"O": {"number": 4.424, "median_distance_angstrom": 1.788}}, "Hf": {"O": {"number": 6.087, "median_distance_angstrom": 2.091}}, "La": {"O": {"number": 7.746, "median_distance_angstrom": 2.51}}, "O": {"Al": {"number": 0.374, "median_distance_angstrom": 1.788}, "Hf": {"number": 1.967, "median_distance_angstrom": 2.091}, "La": {"number": 1.172, "median_distance_angstrom": 2.51}}}, "spectrum": {"note": "Near and below the gap it includes the defect states that so fast a quench leaves.", "photon_energy_ev": [4.6, 5.1, 5.6, 6.1, 6.6, 7.1, 7.6, 8.1, 8.6], "epsilon_2": [0.0, 0.001, 0.051, 0.383, 1.415, 2.909, 4.093, 4.578, 4.834]}, "notes_on_the_results": {"remarks": ["Cell 6 gave no elastic constants. They came out unstable, which this method's noise can cause.", "HSE06's highest filled and lowest empty levels at Γ, which may be a defect's, lie 5.55, 5.03, 5.26, 5.33 eV apart in the cells. It puts the six levels on each side of the gap 1.15 eV further apart, on average, than r²SCAN does.", "Tauc's line is fitted to the cells' mean r²SCAN spectrum of independent electrons, raised by that much, where α is 30,000 to 200,000 cm⁻¹. α first reaches 10,000 cm⁻¹ at 5.75 eV and 100,000 cm⁻¹ at 6.40 eV.", "The cells' own indices are 2.016, 1.996, 2.046, 2.021, and those cells' mean density is 7.725 g/cm³."]}, "run_times": ["melt and quench on the learned potential PET-MAD-S 1.6 (with VASP's single points, to correct its pressure), 6 runs (98 to 103 atoms): 4,921 to 9,944 s each on 4 vCPUs (AMD EPYC, Intel Xeon).", "r²SCAN+rVV10 relaxation in VASP, 6 runs (98 to 103 atoms): 572 to 5,931 s each on 16 vCPUs (AMD EPYC, Intel Xeon).", "r²SCAN response to a field in VASP, 4 runs (98 to 103 atoms): 2,171 to 2,552 s each on 16 vCPUs (AMD EPYC, Intel Xeon).", "r²SCAN+rVV10 force constants in VASP, 4 runs (98 to 103 atoms): 1,109 to 1,394 s each on 16 vCPUs (AMD EPYC, Intel Xeon).", "r²SCAN+rVV10 elastic constants in VASP, 5 runs (98 to 103 atoms): 1,600 to 3,215 s each on 16 vCPUs (AMD EPYC, Intel Xeon).", "HSE06 levels in VASP, 4 runs (98 to 103 atoms): 255 to 431 s each on 16 vCPUs (AMD EPYC).", "r²SCAN optical spectrum in VASP, 4 runs (98 to 103 atoms): 577 to 1,321 s each on 16 vCPUs (AMD EPYC, Intel Xeon).", "r²SCAN+rVV10 elastic constants in VASP, with no result: 1,186 s on 16 vCPUs (Intel Xeon)."]}